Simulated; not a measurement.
{"material": "amorphous Ba₂Sc₂O₅ on SiGe₃", "family": "amorphous insulators on silicon, germanium and other cubic channels", "design": {"channel": "SiGe3", "host": "Sc", "guest": "Ba", "share": 0.5, "nitrogen": 0}, "what": "one periodic stack of amorphous Ba₂Sc₂O₅ and SiGe₃(001), with two interfaces", "formula": "Ba26Sc26Ge64O81Si24", "method": "A stack is periodic, with two abrupt interfaces on SiGe₃(001), and has no native oxide, interlayer, hydrogen or fixed charge. The insulator has just enough extra anions to take the electrons of the faces' cut bonds. The channel is an unstrained, ordered cell of eight atoms, and not a random alloy. The insulator was melted and quenched between the faces by the learned potential PET-MAD, with every mass set to 25 u, under restraints that keep the channel whole, its back bonds free of anions, the anions apart and the film unpolarised. Then r²SCAN relaxed it for up to about eight steps at one k-point, with the channel's inner planes held, and lined up the two sides by the potentials at their atoms. The insulator's edges are medians over 6 cells of the glass alone, which PET-MAD quenched and r²SCAN relaxed. They are from PBE0 with 1/ε∞ of exact exchange, in one snapshot of PET-MAD's zero-point and 300 K vibrations. The channel's edges are HSE06's at r²SCAN's lattice, with the valence edge raised as spin–orbit coupling raises r²SCAN's. The code is our DFT code, but for the channel's lattice and spin–orbit shift and the glass's ε∞, which are VASP's.", "check_against_measurements": {"summary": "This method failed its check, against internal photoemission from one group on 12 channels and photoemission from seven groups on silicon. Between channels, a change in the insulator's conduction edge over the channel's valence edge was 0.68 eV off (root mean square), where 0.5 was allowed and predicting no change gives 0.70. A change of insulator was 0.69 eV off for electrons, against 0.64, and 0.87 for holes, against 0.92. Without silica, both were about twice as far off as predicting no change. Against internal photoemission, the conduction edges of insulators other than silica lay 0.5 eV too low on silicon, on average, and 0.5 eV too high on germanium. Barriers for holes were 0.7 eV too high on average, and Al₂O₃'s and HfO₂'s on silicon 0.9 to 2.3 eV too high. Nine of the alloy channels weren't compared, SiGe among them. The channel's gap, which the barrier for electrons subtracts, is unchecked, as are the density, the permittivity and the bonds.", "properties": {}}, "caveats": ["The potential feels no long-range field, and it sets where the ions near the interface end up, and so the interface's dipole. Melting eight pairs again in r²SCAN moved their mean barriers by up to 0.7 eV, and the standard errors leave that out.", "A stack has a gap if r²SCAN gives it over 0.3 eV at its one k-point. The others are averaged in, and the mean is unsound if they are the majority.", "By our own rule, a cell is partly crystallised if its cations' strongest Bragg peak is over half a perfect crystal's. Glassy ones have 0.15 to 0.4 of it, and some lie between.", "The hybrid's gaps of these glasses can miss those of real films by about 2 eV either way. Silica's is 9.9 eV against a measured 8.9 (Afanas'ev and Stesmans, 2000)."], "this_stack": {"electron_barrier_ev": 1.514, "hole_barrier_ev": 2.409, "r2scan_gap_at_one_k_point_ev": 1.134}, "mean_of_all_stacks": {"electron_barrier_ev": 2.012, "hole_barrier_ev": 1.912, "percent_with_a_gap": 70.0}, "partly_crystallised": false, "strongest_bragg_peak_of_the_cations": 0.169, "mean_atom_of_the_channel_faces": {"bonds_to_insulator_anions": 2.0, "bonds_to_insulator_cations": 0.0, "bonds_along_the_face": 0.0, "share_with_under_four_bonds": 0.0}, "largest_force_left_ev_angstrom": 0.074, "quench_ps": 13.8, "structure_from_learned_potential": {"lattice_angstrom": [[11.229, 0.0, 0.0], [0.0, 11.229, 0.0], [0.0, 0.0, 35.74]], "sites_fractional": [["Ge", 0.9907, 0.9824, 0.3953], ["Ge", 0.2526, 0.2687, 0.3926], ["Ge", 0.0045, 0.5155, 0.3872], ["Ge", 0.2221, 0.7232, 0.3945], ["Ge", 0.5188, 0.0175, 0.3879], ["Ge", 0.7372, 0.2373, 0.398], ["Ge", 0.4801, 0.4794, 0.3925], ["Ge", 0.7657, 0.7796, 0.3897], ["Ge", 0.3667, 0.1267, 0.3539], ["Ge", 0.3686, 0.6211, 0.3539], ["Ge", 0.8753, 0.1246, 0.3564], ["Ge", 0.8696, 0.6322, 0.3503], ["Si", 0.1245, 0.3795, 0.3511], ["Si", 0.1256, 0.873, 0.3546], ["Si", 0.6291, 0.3746, 0.356], ["Si", 0.6295, 0.8835, 0.3493], ["Si", 0.2471, 0.9967, 0.3157], ["Si", 0.2488, 0.4995, 0.3136], ["Si", 0.7547, 0.0048, 0.3138], ["Si", 0.7464, 0.4983, 0.3154], ["Ge", 0.9991, 0.2496, 0.3155], ["Ge", 0.0026, 0.7546, 0.3136], ["Ge", 0.5015, 0.2521, 0.3158], ["Ge", 0.4994, 0.75, 0.3155], ["Ge", 0.1264, 0.1236, 0.2749], ["Ge", 0.3736, 0.3764, 0.2749], ["Ge", 0.1264, 0.6236, 0.2749], ["Ge", 0.3736, 0.8764, 0.2749], ["Ge", 0.6264, 0.1236, 0.2749], ["Ge", 0.8736, 0.3764, 0.2749], ["Ge", 0.6264, 0.6236, 0.2749], ["Ge", 0.8736, 0.8764, 0.2749], ["Ge", 0.0014, 0.9986, 0.2348], ["Ge", 0.2486, 0.2514, 0.2348], ["Ge", 0.0014, 0.4986, 0.2348], ["Ge", 0.2486, 0.7514, 0.2348], ["Ge", 0.5014, 0.9986, 0.2348], ["Ge", 0.7486, 0.2514, 0.2348], ["Ge", 0.5014, 0.4986, 0.2348], ["Ge", 0.7486, 0.7514, 0.2348], ["Ge", 0.3736, 0.1236, 0.1955], ["Ge", 0.3736, 0.6236, 0.1955], ["Ge", 0.8736, 0.1236, 0.1955], ["Ge", 0.8736, 0.6236, 0.1955], ["Si", 0.1264, 0.3764, 0.1955], ["Si", 0.1264, 0.8764, 0.1955], ["Si", 0.6264, 0.3764, 0.1955], ["Si", 0.6264, 0.8764, 0.1955], ["Si", 0.2486, 0.9986, 0.1571], ["Si", 0.2486, 0.4986, 0.1571], ["Si", 0.7486, 0.9986, 0.1571], ["Si", 0.7486, 0.4986, 0.1571], ["Ge", 0.0014, 0.2514, 0.1571], ["Ge", 0.0014, 0.7514, 0.1571], ["Ge", 0.5014, 0.2514, 0.1571], ["Ge", 0.5014, 0.7514, 0.1571], ["Ge", 0.1264, 0.1236, 0.1178], ["Ge", 0.3736, 0.3764, 0.1178], ["Ge", 0.1264, 0.6236, 0.1178], ["Ge", 0.3736, 0.8764, 0.1178], ["Ge", 0.6264, 0.1236, 0.1178], ["Ge", 0.8736, 0.3764, 0.1178], ["Ge", 0.6264, 0.6236, 0.1178], ["Ge", 0.8736, 0.8764, 0.1178], ["Ge", 0.0041, 0.0048, 0.0765], ["Ge", 0.2513, 0.2478, 0.0761], ["Ge", 0.0062, 0.4991, 0.0786], ["Ge", 0.2476, 0.7539, 0.0767], ["Ge", 0.5047, 0.0012, 0.0761], ["Ge", 0.7476, 0.2531, 0.0763], ["Ge", 0.4995, 0.5031, 0.077], ["Ge", 0.7486, 0.7535, 0.0769], ["Ge", 0.3843, 0.1285, 0.0354], ["Ge", 0.3713, 0.6268, 0.0367], ["Ge", 0.8798, 0.133, 0.0363], ["Ge", 0.8866, 0.6312, 0.0412], ["Si", 0.1336, 0.3831, 0.0385], ["Si", 0.1421, 0.8944, 0.0376], ["Si", 0.631, 0.3887, 0.038], ["Si", 0.6374, 0.8869, 0.0358], ["Si", 0.283, 0.9909, 0.9952], ["Si", 0.2724, 0.4802, 0.9985], ["Si", 0.7872, 0.9896, 0.997], ["Si", 0.7716, 0.5028, 0.0039], ["Ge", 0.9864, 0.2877, 0.9983], ["Ge", 0.0012, 0.7775, 0.0039], ["Ge", 0.4998, 0.2754, 0.9969], ["Ge", 0.49, 0.7708, 0.0007], ["Sc", 0.6613, 0.6521, 0.9203], ["O", 0.2769, 0.203, 0.5087], ["O", 0.7425, 0.5034, 0.8973], ["O", 0.3652, 0.3762, 0.4074], ["Sc", 0.8818, 0.0477, 0.634], ["O", 0.5876, 0.4293, 0.6044], ["Ba", 0.1866, 0.934, 0.6732], ["O", 0.266, 0.5584, 0.7216], ["O", 0.4824, 0.9435, 0.429], ["Sc", 0.9255, 0.1843, 0.548], ["Ba", 0.5458, 0.9905, 0.9325], ["Sc", 0.442, 0.5176, 0.5899], ["Sc", 0.7615, 0.9214, 0.5609], ["O", 0.3778, 0.1587, 0.5767], ["Sc", 0.9661, 0.0708, 0.7316], ["O", 0.8598, 0.3947, 0.9876], ["O", 0.2444, 0.7816, 0.8607], ["O", 0.048, 0.7355, 0.9592], ["Sc", 0.2095, 0.5733, 0.6704], ["Ba", 0.8683, 0.7651, 0.7154], ["O", 0.7813, 0.2585, 0.4448], ["O", 0.1403, 0.1265, 0.7195], ["O", 0.7102, 0.739, 0.4339], ["O", 0.3157, 0.4395, 0.8696], ["O", 0.3841, 0.8384, 0.6536], ["Sc", 0.3189, 0.2991, 0.8323], ["Sc", 0.3511, 0.8287, 0.8181], ["O", 0.0388, 0.1153, 0.7914], ["Ba", 0.6937, 0.0116, 0.4702], ["O", 0.1904, 0.2416, 0.4363], ["Ba", 0.7098, 0.4366, 0.6636], ["O", 0.9822, 0.6557, 0.8721], ["Ba", 0.7315, 0.5687, 0.5599], ["O", 0.8847, 0.8842, 0.989], ["O", 0.1027, 0.708, 0.6883], ["Ba", 0.5449, 0.4265, 0.8649], ["O", 0.7193, 0.1015, 0.6413], ["O", 0.0346, 0.475, 0.4886], ["O", 0.2835, 0.249, 0.7764], ["O", 0.662, 0.994, 0.8279], ["O", 0.9085, 0.4731, 0.4229], ["Ba", 0.9664, 0.6911, 0.6216], ["O", 0.7536, 0.046, 0.957], ["O", 0.1221, 0.3627, 0.571], ["O", 0.3724, 0.4359, 0.5455], ["O", 0.5033, 0.6817, 0.5806], ["O", 0.7674, 0.6514, 0.6631], ["Sc", 0.5234, 0.8212, 0.5432], ["O", 0.1354, 0.8974, 0.7523], ["Ba", 0.4683, 0.6108, 0.7548], ["Ba", 0.2724, 0.4467, 0.4732], ["Ba", 0.6014, 0.1822, 0.5853], ["O", 0.8346, 0.9802, 0.7627], ["O", 0.4848, 0.7332, 0.4923], ["Ba", 0.9426, 0.683, 0.4699], ["O", 0.7115, 0.8093, 0.9002], ["O", 0.6263, 0.1215, 0.4074], ["Sc", 0.677, 0.886, 0.7774], ["O", 0.108, 0.6177, 0.4106], ["Ba", 0.3382, 0.6679, 0.9147], ["O", 0.0215, 0.2791, 0.9502], ["O", 0.2755, 0.7596, 0.4384], ["Ba", 0.8362, 0.5651, 0.8336], ["O", 0.3775, 0.3829, 0.9874], ["Ba", 0.2411, 0.0001, 0.8845], ["Ba", 0.9798, 0.5395, 0.9336], ["Sc", 0.2003, 0.0735, 0.77], ["O", 0.7791, 0.0865, 0.5401], ["O", 0.6071, 0.9279, 0.5835], ["Ba", 0.1039, 0.3467, 0.7308], ["O", 0.4693, 0.4109, 0.7979], ["Sc", 0.1599, 0.7105, 0.7447], ["O", 0.8772, 0.8765, 0.4107], ["Ba", 0.9787, 0.8678, 0.8105], ["Sc", 0.1534, 0.1078, 0.4761], ["Sc", 0.3865, 0.864, 0.4677], ["Sc", 0.2826, 0.2894, 0.5558], ["Ba", 0.7913, 0.2692, 0.9222], ["O", 0.5396, 0.2331, 0.9513], ["O", 0.2896, 0.7009, 0.7851], ["O", 0.1816, 0.2255, 0.8601], ["O", 0.8791, 0.2713, 0.8538], ["Sc", 0.0066, 0.4756, 0.5432], ["O", 0.1047, 0.4281, 0.6632], ["O", 0.5463, 0.1391, 0.7752], ["O", 0.525, 0.7271, 0.9545], ["O", 0.7099, 0.7934, 0.5261], ["Sc", 0.4631, 0.287, 0.7588], ["O", 0.3469, 0.8751, 0.5591], ["Ba", 0.1639, 0.5871, 0.8337], ["O", 0.2534, 0.9654, 0.491], ["O", 0.5603, 0.3311, 0.7157], ["Sc", 0.3592, 0.0402, 0.5333], ["O", 0.937, 0.9815, 0.6828], ["O", 0.5009, 0.9787, 0.5084], ["O", 0.9785, 0.6532, 0.5447], ["O", 0.755, 0.7626, 0.8101], ["O", 0.0437, 0.0948, 0.5207], ["O", 0.1611, 0.8106, 0.6106], ["O", 0.7348, 0.5877, 0.97], ["O", 0.3182, 0.5848, 0.6252], ["Sc", 0.0293, 0.3526, 0.6181], ["Sc", 0.8617, 0.3996, 0.4727], ["Ba", 0.6065, 0.8261, 0.6504], ["O", 0.5185, 0.8092, 0.7995], ["Ba", 0.9225, 0.8678, 0.9131], ["O", 0.6523, 0.8548, 0.7236], ["O", 0.5157, 0.5325, 0.437], ["O", 0.0167, 0.0145, 0.8685], ["O", 0.446, 0.199, 0.8552], ["O", 0.3804, 0.8851, 0.9833], ["Ba", 0.1024, 0.871, 0.5471], ["Ba", 0.6701, 0.113, 0.7082], ["Ba", 0.7714, 0.1808, 0.7968], ["O", 0.7511, 0.536, 0.4877], ["Sc", 0.0227, 0.1711, 0.8451], ["O", 0.9156, 0.4687, 0.6005], ["O", 0.4656, 0.9205, 0.8673], ["O", 0.8889, 0.9063, 0.5994], ["O", 0.2466, 0.0553, 0.9569], ["O", 0.2135, 0.5139, 0.9589], ["Ba", 0.2514, 0.2917, 0.928], ["O", 0.5424, 0.6539, 0.8763], ["O", 0.0453, 0.0228, 0.4384], ["Sc", 0.6154, 0.6394, 0.4676], ["O", 0.0272, 0.6502, 0.7745], ["Sc", 0.6123, 0.8146, 0.8518], ["O", 0.319, 0.0018, 0.8085], ["Sc", 0.3317, 0.7681, 0.6075], ["Sc", 0.4926, 0.0573, 0.8247], ["O", 0.8786, 0.3461, 0.5286], ["O", 0.8778, 0.219, 0.7284], ["O", 0.9595, 0.1868, 0.6065]]}, "structure_after_r2scan": {"lattice_angstrom": [[11.229, 0.0, 0.0], [0.0, 11.229, 0.0], [0.0, 0.0, 35.74]], "sites_fractional": [["Ge", 0.9855, 0.9775, 0.3935], ["Ge", 0.2544, 0.2647, 0.3929], ["Ge", 0.0013, 0.5091, 0.387], ["Ge", 0.2152, 0.7186, 0.3925], ["Ge", 0.5129, 0.0103, 0.3871], ["Ge", 0.7299, 0.2282, 0.396], ["Ge", 0.4792, 0.4771, 0.394], ["Ge", 0.7619, 0.7741, 0.3903], ["Ge", 0.3641, 0.1226, 0.3536], ["Ge", 0.3675, 0.6169, 0.3546], ["Ge", 0.872, 0.1209, 0.3555], ["Ge", 0.8662, 0.6268, 0.3507], ["Si", 0.1243, 0.3748, 0.3518], ["Si", 0.1218, 0.87, 0.3537], ["Si", 0.6253, 0.3729, 0.3563], ["Si", 0.627, 0.8786, 0.3495], ["Si", 0.2447, 0.9944, 0.3149], ["Si", 0.2474, 0.497, 0.3137], ["Si", 0.7518, 0.0012, 0.3134], ["Si", 0.7436, 0.4955, 0.3149], ["Ge", 0.998, 0.2477, 0.3151], ["Ge", 0.9986, 0.7512, 0.3133], ["Ge", 0.4997, 0.2499, 0.3156], ["Ge", 0.4969, 0.7468, 0.3151], ["Ge", 0.1264, 0.1236, 0.2749], ["Ge", 0.3736, 0.3764, 0.2749], ["Ge", 0.1264, 0.6236, 0.2749], ["Ge", 0.3736, 0.8764, 0.2749], ["Ge", 0.6264, 0.1236, 0.2749], ["Ge", 0.8736, 0.3764, 0.2749], ["Ge", 0.6264, 0.6236, 0.2749], ["Ge", 0.8736, 0.8764, 0.2749], ["Ge", 0.0014, 0.9986, 0.2348], ["Ge", 0.2486, 0.2514, 0.2348], ["Ge", 0.0014, 0.4986, 0.2348], ["Ge", 0.2486, 0.7514, 0.2348], ["Ge", 0.5014, 0.9986, 0.2348], ["Ge", 0.7486, 0.2514, 0.2348], ["Ge", 0.5014, 0.4986, 0.2348], ["Ge", 0.7486, 0.7514, 0.2348], ["Ge", 0.3736, 0.1236, 0.1955], ["Ge", 0.3736, 0.6236, 0.1955], ["Ge", 0.8736, 0.1236, 0.1955], ["Ge", 0.8736, 0.6236, 0.1955], ["Si", 0.1264, 0.3764, 0.1955], ["Si", 0.1264, 0.8764, 0.1955], ["Si", 0.6264, 0.3764, 0.1955], ["Si", 0.6264, 0.8764, 0.1955], ["Si", 0.2486, 0.9986, 0.1571], ["Si", 0.2486, 0.4986, 0.1571], ["Si", 0.7486, 0.9986, 0.1571], ["Si", 0.7486, 0.4986, 0.1571], ["Ge", 0.0014, 0.2514, 0.1571], ["Ge", 0.0014, 0.7514, 0.1571], ["Ge", 0.5014, 0.2514, 0.1571], ["Ge", 0.5014, 0.7514, 0.1571], ["Ge", 0.1264, 0.1236, 0.1178], ["Ge", 0.3736, 0.3764, 0.1178], ["Ge", 0.1264, 0.6236, 0.1178], ["Ge", 0.3736, 0.8764, 0.1178], ["Ge", 0.6264, 0.1236, 0.1178], ["Ge", 0.8736, 0.3764, 0.1178], ["Ge", 0.6264, 0.6236, 0.1178], ["Ge", 0.8736, 0.8764, 0.1178], ["Ge", 0.0029, 0.0034, 0.0768], ["Ge", 0.2518, 0.2457, 0.0767], ["Ge", 0.0064, 0.4977, 0.0791], ["Ge", 0.2477, 0.7519, 0.0773], ["Ge", 0.5045, 0.9992, 0.0765], ["Ge", 0.7462, 0.2525, 0.0767], ["Ge", 0.498, 0.5014, 0.0773], ["Ge", 0.7493, 0.7517, 0.0777], ["Ge", 0.3812, 0.1238, 0.0354], ["Ge", 0.3653, 0.6196, 0.0369], ["Ge", 0.8715, 0.1254, 0.0365], ["Ge", 0.8842, 0.6271, 0.0417], ["Si", 0.1298, 0.3761, 0.0391], ["Si", 0.1386, 0.8886, 0.0379], ["Si", 0.6259, 0.3846, 0.0379], ["Si", 0.6328, 0.8789, 0.0365], ["Si", 0.2802, 0.9824, 0.9959], ["Si", 0.2669, 0.4705, 0.9983], ["Si", 0.779, 0.978, 0.9973], ["Si", 0.769, 0.4976, 0.0049], ["Ge", 0.9794, 0.2792, 1.0], ["Ge", 0.9998, 0.771, 0.004], ["Ge", 0.4952, 0.27, 0.9963], ["Ge", 0.4859, 0.7621, 0.0019], ["Sc", 0.6439, 0.6252, 0.9213], ["O", 0.2623, 0.1863, 0.5102], ["O", 0.7209, 0.4723, 0.8997], ["O", 0.3664, 0.371, 0.4087], ["Sc", 0.8576, 0.0099, 0.6341], ["O", 0.5666, 0.3989, 0.6051], ["Ba", 0.1645, 0.8956, 0.6759], ["O", 0.2393, 0.5174, 0.7234], ["O", 0.4788, 0.9377, 0.429], ["Sc", 0.9066, 0.158, 0.5477], ["Ba", 0.5351, 0.9728, 0.9291], ["Sc", 0.421, 0.4909, 0.5921], ["Sc", 0.7461, 0.8839, 0.5574], ["O", 0.3585, 0.1321, 0.5784], ["Sc", 0.9412, 0.0318, 0.7331], ["O", 0.8565, 0.3879, 0.9898], ["O", 0.2157, 0.7488, 0.8613], ["O", 0.0439, 0.7305, 0.9589], ["Sc", 0.1853, 0.5354, 0.672], ["Ba", 0.8458, 0.7308, 0.7168], ["O", 0.7761, 0.2462, 0.4426], ["O", 0.1155, 0.0873, 0.7211], ["O", 0.7097, 0.7367, 0.4353], ["O", 0.2905, 0.4002, 0.8708], ["O", 0.3659, 0.8159, 0.6529], ["Sc", 0.2988, 0.261, 0.834], ["Sc", 0.3239, 0.7914, 0.8188], ["O", 0.0138, 0.0799, 0.7926], ["Ba", 0.6791, 0.9997, 0.4688], ["O", 0.196, 0.2287, 0.4364], ["Ba", 0.6798, 0.4089, 0.6656], ["O", 0.9566, 0.6276, 0.8727], ["Ba", 0.7131, 0.524, 0.5592], ["O", 0.881, 0.8766, 0.9906], ["O", 0.0804, 0.6707, 0.6899], ["Ba", 0.519, 0.389, 0.8715], ["O", 0.6926, 0.0526, 0.643], ["O", 0.0284, 0.4491, 0.4904], ["O", 0.2605, 0.2107, 0.7781], ["O", 0.6353, 0.9526, 0.8286], ["O", 0.9098, 0.4659, 0.4238], ["Ba", 0.9461, 0.6616, 0.622], ["O", 0.7413, 0.0252, 0.9564], ["O", 0.0969, 0.327, 0.5731], ["O", 0.3466, 0.4123, 0.5483], ["O", 0.4783, 0.6542, 0.5807], ["O", 0.7444, 0.6198, 0.6641], ["Sc", 0.5, 0.7937, 0.5429], ["O", 0.1096, 0.8573, 0.7549], ["Ba", 0.4416, 0.5664, 0.7574], ["Ba", 0.2676, 0.4217, 0.4762], ["Ba", 0.5837, 0.1401, 0.5865], ["O", 0.8113, 0.9393, 0.7642], ["O", 0.4656, 0.7188, 0.491], ["Ba", 0.9365, 0.6615, 0.4705], ["O", 0.6905, 0.78, 0.899], ["O", 0.6174, 0.1167, 0.4064], ["Sc", 0.6511, 0.846, 0.778], ["O", 0.1023, 0.6142, 0.4094], ["Ba", 0.3228, 0.6637, 0.9177], ["O", 0.0096, 0.2642, 0.9518], ["O", 0.2653, 0.7607, 0.436], ["Ba", 0.8124, 0.5251, 0.8351], ["O", 0.3721, 0.3753, 0.986], ["Ba", 0.2182, 0.971, 0.8855], ["Ba", 0.9713, 0.5302, 0.9355], ["Sc", 0.1745, 0.0365, 0.7716], ["O", 0.7638, 0.053, 0.539], ["O", 0.5956, 0.8935, 0.5816], ["Ba", 0.0808, 0.3086, 0.7323], ["O", 0.4443, 0.3672, 0.8028], ["Sc", 0.1344, 0.6694, 0.7467], ["O", 0.8742, 0.8715, 0.4095], ["Ba", 0.9552, 0.8259, 0.8131], ["Sc", 0.1422, 0.0939, 0.4765], ["Sc", 0.377, 0.8551, 0.4667], ["Sc", 0.2614, 0.2631, 0.5585], ["Ba", 0.7811, 0.2546, 0.9246], ["O", 0.536, 0.2272, 0.9508], ["O", 0.2636, 0.6595, 0.7869], ["O", 0.1588, 0.1892, 0.8616], ["O", 0.8576, 0.2432, 0.8544], ["Sc", 0.9923, 0.4489, 0.5443], ["O", 0.079, 0.3917, 0.6643], ["O", 0.5223, 0.1034, 0.7771], ["O", 0.5171, 0.7134, 0.956], ["O", 0.6872, 0.7563, 0.5217], ["Sc", 0.4391, 0.2513, 0.7613], ["O", 0.329, 0.8513, 0.5598], ["Ba", 0.141, 0.55, 0.8366], ["O", 0.2399, 0.9505, 0.4911], ["O", 0.5353, 0.309, 0.7197], ["Sc", 0.3418, 0.0181, 0.5341], ["O", 0.9138, 0.9446, 0.6831], ["O", 0.4857, 0.9598, 0.5097], ["O", 0.9657, 0.6269, 0.5458], ["O", 0.7267, 0.7199, 0.8101], ["O", 0.0306, 0.0739, 0.5213], ["O", 0.1412, 0.7816, 0.6115], ["O", 0.737, 0.5796, 0.9698], ["O", 0.2988, 0.5571, 0.6282], ["Sc", 0.0005, 0.319, 0.6193], ["Sc", 0.8558, 0.3822, 0.4719], ["Ba", 0.5888, 0.7982, 0.65], ["O", 0.4915, 0.77, 0.7998], ["Ba", 0.8956, 0.8478, 0.9147], ["O", 0.6283, 0.8251, 0.7237], ["O", 0.5214, 0.5303, 0.4375], ["O", 0.9921, 0.9833, 0.8691], ["O", 0.4202, 0.1543, 0.8588], ["O", 0.3791, 0.8782, 0.9845], ["Ba", 0.0882, 0.8483, 0.548], ["Ba", 0.6468, 0.0745, 0.7102], ["Ba", 0.7487, 0.1389, 0.7992], ["O", 0.7485, 0.5198, 0.4869], ["Sc", 0.9998, 0.1396, 0.8459], ["O", 0.8941, 0.4396, 0.6002], ["O", 0.4391, 0.8779, 0.8681], ["O", 0.8674, 0.8727, 0.5979], ["O", 0.2415, 0.0408, 0.9568], ["O", 0.2037, 0.5033, 0.9591], ["Ba", 0.2316, 0.2701, 0.9292], ["O", 0.519, 0.6189, 0.8793], ["O", 0.0379, 0.0221, 0.4363], ["Sc", 0.6168, 0.6398, 0.4711], ["O", 0.002, 0.6079, 0.7763], ["Sc", 0.5865, 0.7749, 0.8518], ["O", 0.2948, 0.9652, 0.8094], ["Sc", 0.3123, 0.7407, 0.6081], ["Sc", 0.4666, 0.0183, 0.8255], ["O", 0.8619, 0.3213, 0.5275], ["O", 0.852, 0.1795, 0.7306], ["O", 0.9255, 0.1559, 0.6068]]}, "definitions": "The barrier for holes is the channel's valence edge less the insulator's, and that for electrons is the insulator's conduction edge less the channel's. By our own rule, the glass's valence edge passes over one filled level for every 20 anions, which in oxides usually puts it 0.2 to 0.7 eV under the highest, and with nitrogen can put it further. Its conduction edge passes over up to as many empty levels that are spread over fewer than ten atoms.", "run_times": ["r²SCAN and HSE06 on the channel's crystal in our DFT code (8 atoms): 227 s on 16 vCPUs (AMD EPYC).", "melt, quench and vibrations of the glass with PET-MAD, 6 runs (99 atoms): 822 to 1,920 s each on 4 vCPUs (AMD EPYC, Intel Xeon).", "r²SCAN relaxation of the glass in our DFT code, 6 runs (99 atoms): 348 to 1,163 s each on 16 vCPUs (Intel Xeon).", "levels of the glass in our DFT code, once with HSE06 and twice with dielectric-dependent PBE0, 6 runs (99 atoms): 363 to 711 s each on 16 vCPUs (AMD EPYC, Intel Xeon).", "melt and quench of the insulator on the channel with PET-MAD, 10 runs (221 atoms): 769 to 3,725 s each on 16 vCPUs (AMD EPYC).", "r²SCAN relaxation of the stack in our DFT code, 10 runs (221 atoms): 287 to 853 s each on 16 vCPUs (AMD EPYC, Intel Xeon)."]}